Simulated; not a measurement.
{"formula": "LaYIn2", "space_group": "Pmmm", "property": "magnetic moments under pressure", "method": {"name": "r²SCAN, from cells of slightly less and more volume with the shape and atoms relaxed, at 0 K", "program": "dft", "known_error": "In our tests of r²SCAN on three strongly magnetic metals, the net moment's fall with pressure was within 12% of the measured one in two of them, but three times too small in YFe₂, and in 29 crystals whose d ln m/d ln V was 1 or more, another meta-GGA found no magnetic order in half, and typically differed by a factor of two in the rest."}, "caution": "The crystal's structure or ground state is in some doubt; see the notes after the results.", "structure": {"cell": {"a": 3.542, "b": 4.417, "c": 7.306}, "sites": [["La", "1a", 0, 0, 0], ["Y", "1c", 0, 0, 0.5], ["In", "2t", 0.5, 0.5, 0.2766]], "relaxed_in": "r²SCAN", "starting_structure": "a calculated one from the Alexandria database"}, "values": {"log_moment_slope_with_log_volume": 1.54, "hydrostatic_bulk_modulus_GPa": 54.8}, "ground_state": {"method": "r²SCAN", "program": "dft", "energy_above_hull_meV_per_atom": 11, "magnetic_order": "antiferromagnetic", "kind_of_order_is_decided_in_this_method": false}, "notes_on_the_results": {"notes": ["With 2% less and more volume (steps of 0.02 in ln V), and the shape and atoms relaxed, in the same magnetic order, the pressure changes by +1.14 and −1.05 GPa, which is a bulk modulus of 54.8 GPa. Each 1% of volume changes a by 0.44%, b by 0.21% and c by 0.35%.", "The integral of the spin density's size, which is 0.14 μB per atom, changes by −3.59% when squeezed and by +2.57% when stretched, so d ln m/d ln V is 1.54.", "The remaining notes are on the crystal's structure and ground state.", "The magnetic order is undecided, since the lowest states are too close to rank with confidence. DFT often gives a metal weak moments that the real one lacks, so this one's may not be real."]}, "run_times": {"this_property": ["r²SCAN relaxation in a fixed cell, 8 runs (8 atoms, 400 k-points, spin-polarised): from 10 s (1 step) to 38 s (2 steps) on 16 vCPUs, summing to 3.2 min."]}}